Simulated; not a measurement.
{"formula": "CaF2", "space_group": "Pnma", "property": "point defect", "of": {"defect": "Mg on Ca's site"}, "method": {"name": "HSE06 supercell at one k-point, with the atoms held where r²SCAN left them after a search in PBEsol, and corrected for its size", "program": "VASP 6.6.1, with our DFT code for the band gap and the permittivities, and pydefect 0.10.1 for the correction", "known_error": "This sort of defect wasn't checked systematically, but donors' levels deeper than 0.1 eV were 0.3 eV from measured ones on average, and anion vacancies' 0.5 eV; it binds localised holes less deeply than our study in r²SCAN, by up to 2 eV in the widest gaps."}, "notes": ["Charges from +2 to −2 were calculated, in a supercell of 72 atoms whose images lie 9.8 Å apart. There, at one mean-value k-point, away from Γ, VASP relaxed 18 defect structures with PBEsol, and then, with r²SCAN, the best at each charge that the defect held. A relaxation stops, often at its first step in the second functional, once it is predicted to gain under 4 meV more in the first or 8 meV in the second, and that gain is counted. One that runs out of steps may have up to 50 meV left. The size correction (after Kumagai and Oba) uses a static permittivity of 10.0 to 11.6 by axis.", "An electron that might trap itself beside it wasn't sought. This Mg has its usual valence at a charge of 0, so at −2 the last electrons may be trapped on the host's atoms beside it. Only the nearest neighbours are listed, so longer bonds may be left out.", "The remaining notes are on the crystal's structure and ground state.", "A real form can lie above another if it is made at high pressure or temperature. DFT can also misrank two forms, as r²SCAN puts rutile above anatase, and hcp Co above bcc.", "The gap of a halide in r²SCAN is typically 25 to 35% too narrow, by our tests."], "caution": "Some of these results are doubtful; see the notes after them.", "structure": {"cell": {"a": 5.927, "b": 3.563, "c": 6.972}, "sites": [["Ca", "4c", 0.2492, 0.25, 0.111], ["F", "4c", 0.3573, 0.25, 0.426], ["F", "4c", 0.479, 0.25, 0.8355]], "relaxed_in": "r²SCAN", "starting_structure": "a calculated one from the Materials Project"}, "values": {"host_band_gap_eV": 10.02, "stable_charges": [1, 0, -2], "further_charges_may_be_stable": true, "transition_levels": [{"charges": "+1/0", "above_valence_band_eV": 0.87, "below_conduction_band_eV": 9.15}, {"charges": "0/-2", "above_valence_band_eV": 9.26, "below_conduction_band_eV": 0.75}]}, "ground_state": {"method": "r²SCAN", "program": "our DFT code", "energy_above_hull_meV_per_atom": 35, "magnetic_order": "none"}, "notes_on_the_results": {"notes": ["VASP then ran HSE06 on four of the defect's structures and on the perfect cell, with the atoms held. Those are the states that were stable in r²SCAN or might become so, and the hybrid hasn't tested any other charge. The valence-band top is the perfect cell's highest level, moved by r²SCAN's step from its k-point to the true top, and the gap of 10.0 eV is HSE06's by our DFT code.", "As the Fermi level rises through the gap, the defect's charge goes from +1 to 0, then −2. (+1/0) lies 0.87 eV above the valence-band top and 9.15 eV below the conduction-band bottom. (0/−2) lies 9.26 eV above the valence-band top and 0.75 eV below the conduction-band bottom. It takes more than one electron at once, but there the charge −1 lies 0.04 eV higher, so near that a negative U isn't shown.", "Counting from the valence-band top, the study from r²SCAN's energies, in the same gap, has (+1/0) at 2.20 eV; (0/−2) at 9.26 eV. That study's energy at a charge of +1 isn't plain r²SCAN's, whose self-interaction tends to spread a carrier. The trapped hole's energy is taken from its orbital, as calculated in the same structure without that carrier.", "At a charge of 0, it has 7 F at 2.06 to 2.28 Å, where Ca had 9 F at 2.29 to 2.73 Å (of which 2 F are now 3.07 Å away). At a charge of +1, with one unpaired electron and 94% of the atoms' spin on two F, it has 7 F at 1.93 to 2.86 Å, where Ca had 9 F at 2.29 to 2.73 Å (of which 2 F are now 2.85 to 3.25 Å away), and lies 0.4 Å off the site, and one F atom has moved 0.9 Å towards the defect's site. At a charge of −2, it has 4 F at 2.03 to 2.21 Å, where Ca had 9 F at 2.29 to 2.73 Å (of which 5 F are now 3.17 to 3.31 Å away), and lies 0.6 Å off the site, and one Ca atom has moved 0.7 Å towards the defect's site.", "With self-interaction taken out, the study in r²SCAN traps a hole 2.20 eV from the valence-band top, at a charge of +1. Methods can differ by half an eV or more on such a carrier, even on one structure.", "In the study in r²SCAN, the last electron at a charge of −2 is bound hardly more deeply, if at all, than one that traps itself in the perfect crystal, which gains 0.62 eV with its self-interaction avoided. So it may belong or pass to the host, and that charge may not be stable. HSE06 often makes so wide a gap too narrow, by a few tenths of an eV or, in the widest, by over 2 eV, so levels may lie further from one edge or both than is given, and one just inside the true gap may be missed.", "The remaining notes are on the crystal's structure and ground state.", "The crystal lies 35 meV per atom above another structure of this formula, a measured one (COD 2300449) in space group Fm-3m."]}, "run_times": {"this_property": ["Our DFT code, r²SCAN single point (12 atoms, 60 k-points): 6 s on 4 vCPUs (AMD EPYC).", "Our DFT code, HSE06 single point (12 atoms, 32 k-points): 14 s on 16 vCPUs (AMD EPYC).", "Our DFT code, r²SCAN single point with band energies (12 atoms, 160 k-points, bands at 4 k-points): 9 s on 4 vCPUs (AMD EPYC).", "Our DFT code, r²SCAN DFPT Γ-point phonons, permittivity and Born charges with their ground state (12 atoms, 60 k-points, further k-points of its own for the field's response): 15 s on 16 vCPUs (AMD EPYC).", "pydefect, finite-size charge corrections, 28 runs: 2 to 7 s each on 4 vCPUs, summing to 78 s.", "Its runs, timed or not, include those on the perfect crystal, and the semilocal search for the defect's structures."]}}